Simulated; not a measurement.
{"formula": "YbAg2Si2", "space_group": "I4/mmm", "property": "relaxed structure and formation energy", "method": {"name": "r²SCAN", "program": "dft", "known_error": "On alloys and other crystals with few anions or none in our tests, it missed measured formation enthalpies by 0.05 eV per atom and volumes by 1.5% on average."}, "notes": ["A learned potential took the relaxation's first steps, and DFT finished it. No distortion of lower symmetry was looked for, except any that an order of spins or orbitals brings, so the crystal may be unstable against one.", "The values with spin–orbit coupling rest on a further run, with no atom moved. All the others leave it out.", "The hull is built from a list of measured and predicted phases of these elements, in the same method. Most of those were relaxed by a learned potential and then loosely by DFT, which in a few left the potential's cell as it was.", "In our tests the cohesive energies of 22 transition metals missed by 0.4 eV per atom on average, and a compound carries its elements' errors in proportion.", "The states at the Fermi level are averaged over about 0.1 eV.", "The formation energy is relative to fcc Yb, fcc Ag and diamond Si.", "Our list of phases has no other structure of this formula, so none was compared.", "r²SCAN binds trivalent Yb too weakly, by about 0.6 eV for each Yb atom beyond its usual error, and divalent YbCl₂ by 0.4, in our tests against measurement. It also puts Yb's filled 4f levels too high, which narrows the gap of a compound of divalent Yb or closes it."], "caution": "Some of these results are doubtful; see the notes after them.", "values": {"formation_energy_eV_per_atom": -0.353, "energy_above_hull_meV_per_atom": 0, "cohesive_energy_eV_per_atom": 3.77, "band_gap_eV": 0.0, "states_at_fermi_level_per_eV_per_atom": 0.45, "unenhanced_sommerfeld_coefficient_mJ_per_K2_per_mol_of_atoms": 1.07, "density_g_per_cm3": 7.98, "volume_Å3_per_atom": 18.51, "magnetic_order": "none", "formation_energy_with_spin_orbit_eV_per_atom": -0.359, "band_gap_with_spin_orbit_eV": 0.0, "states_at_fermi_level_with_spin_orbit_per_eV_per_atom": 0.91, "dimensions_of_bonding": 3, "is_polar": false, "nearest_neighbours_Å": {"Si–Si": 2.27, "Ag–Si": 2.58, "Yb–Si": 3.16}, "neighbours": {"Yb": "8 Si at 3.16 Å and 8 Ag at 3.38 Å", "Ag": "4 Si at 2.58 Å, 4 Ag at 2.95 Å and 4 Yb at 3.38 Å", "Si": "1 Si at 2.27 Å, 4 Ag at 2.58 Å and 4 Yb at 3.16 Å"}, "lowest_mixture_of_other_formulas": [{"formula": "Yb2AgSi3", "space_group": "Fmmm", "share_of_atoms": 0.6, "formation_energy_eV_per_atom": -0.579, "structure_is_by_analogy": true}, {"formula": "Ag", "share_of_atoms": 0.3}, {"formula": "Si", "share_of_atoms": 0.1}], "energy_above_that_mixture_meV_per_atom": -5}, "structure": {"cell": {"a": 4.168, "c": 10.658}, "sites": [["Yb", "2a", 0, 0, 0], ["Ag", "4d", 0, 0.5, 0.25], ["Si", "4e", 0, 0, 0.3935]], "relaxed_in": "r²SCAN", "before_relaxation": {"source": "a calculated one from the Materials Project", "space_group": "I4/mmm", "cell": {"a": 4.278, "c": 10.524}, "sites": [["Yb", "2a", 0, 0, 0], ["Ag", "4d", 0, 0.5, 0.25], ["Si", "4e", 0, 0, 0.3919]]}}, "notes_on_the_results": {"notes": ["The relaxed crystal is itself among the listed phases, one from the Materials Project, and the Materials Project or the COD lists a sample in its space group.", "No lower state came from starting with parallel or opposed spins.", "Spin–orbit coupling's change in the states at the Fermi level is so large that it may come from a sharp peak in the density of states, and is then unreliable."]}, "run_times": {"relaxation_and_ground_state": ["r²SCAN single point, 10 runs: from 5 s (5 atoms, 400 k-points, light settings) to 43 s (10 atoms, 196 k-points, spin-polarised, light settings) on 4 vCPUs (AMD EPYC), summing to 3.1 min.", "r²SCAN single point (10 atoms, 288 k-points, spin-polarised, light settings): 33 s on 16 vCPUs (AMD EPYC).", "r²SCAN relaxation (5 atoms, 400 k-points, 6 steps): 32 s on 4 vCPUs (AMD EPYC).", "r²SCAN single point with band energies (5 atoms, 512 k-points, bands at 210 k-points): 14 s on 4 vCPUs (AMD EPYC).", "r²SCAN single point with density of states (5 atoms, 243 k-points, 1,944-point k-mesh for the density of states): 10 s on 4 vCPUs (AMD EPYC).", "r²SCAN+SOC single point with density of states (5 atoms, 243 k-points, 1,944-point k-mesh for the density of states): 25 s on 16 vCPUs (AMD EPYC).", "Together these used 32 vCPU-minutes."]}}